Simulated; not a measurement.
{"formula": "Mn2TiO6", "space_group": "P-31m", "property": "dielectric response", "method": {"name": "r²SCAN+U (U = 1.7 eV on Mn and 1.4 eV on Ti) finite displacements for the vibrations and the Born charges, by forces and Berry phases, and HSE06 perturbation theory for the electronic permittivity, at 0 K, in its magnetic order", "program": "dft", "known_error": "In our tests of this method on magnetic insulators in which HSE06 gave a value, most of them with a U, the electronic permittivity was typically 5% from the measured one (12 crystals, whose mean errors reached 10%), and the static one typically 7% (15, many measured at room temperature, whose mean errors reached 21%)."}, "notes": ["Perturbation theory here doesn't take r²SCAN with spin, so the electronic permittivity is HSE06's, on the same structure.", "The indices and the reflectance, at normal incidence, hold well below the gap and above the vibrations, and the polarisability is by Clausius and Mossotti's relation. A single permittivity is a mean over directions, and the single index and the reflectance follow from the mean electronic permittivity. The principal indices are listed lowest first, and the birefringence is their spread.", "Tensors have x along a and y in the plane of a and b, and a Born tensor is that of the atom at its site's listed position, with a row for each direction of the field.", "The listed frequencies are harmonic, at Γ and transverse, with each degenerate set given once. Stability away from Γ wasn't calculated.", "The remaining notes are on the crystal's structure and ground state.", "In our tests on oxides, the gap in r²SCAN with a U missed measured ones by 0.5 eV on average, and was about as often too wide as too narrow.", "r²SCAN+U can choose the wrong magnetic order, or give one to a crystal that really has none."], "values": {"static_permittivity": 43.6, "electronic_permittivity": 7.55, "ionic_permittivity": 36.0, "refractive_index": 2.75, "principal_refractive_indices": [2.65, 2.796, 2.796], "birefringence": 0.147, "reflectance_below_the_gap": 0.218, "electronic_polarisability_Å3_per_formula_unit": 14.0, "static_permittivity_tensor": [[32.3, 0, 0], [0, 32.3, 0], [0, 0, 66.1]], "electronic_permittivity_tensor": [[7.82, 0, 0], [0, 7.82, 0], [0, 0, 7.02]], "born_charges_e": [{"site": "Mn", "mean": 4.76, "tensor": [[5.38, 0, 0], [0, 5.38, 0], [0, 0, 3.52]]}, {"site": "Ti", "mean": 7.36, "tensor": [[6.71, 0, 0], [0, 6.71, 0], [0, 0, 8.67]]}, {"site": "O", "mean": -2.81, "tensor": [[-2.93, 0, 1.66], [0, -2.89, 0], [2.02, 0, -2.62]]}], "infrared_active_frequencies_cm-1": [211, 274, 342, 377, 488, 527, 572], "permittivity_that_each_adds": [18.1, 10.0, 0.53, 0.91, 5.16, 1.1, 0.22], "other_optical_frequencies_cm-1": [242, 329, 417, 475, 482, 544, 560, 622, 753], "highest_polar_longitudinal_frequency_cm-1": 797}, "structure": {"cell": {"a": 4.78, "c": 4.326}, "sites": [["Mn", "2c", "1/3", "2/3", 0], ["Ti", "1b", 0, 0, 0.5], ["O", "6k", 0.3402, 0, 0.2388]], "relaxed_in": "r²SCAN+U (U = 1.7 eV on Mn and 1.4 eV on Ti)", "starting_structure": "a calculated one from the Open Quantum Materials Database"}, "ground_state": {"method": "r²SCAN+U", "program": "dft", "energy_above_hull_meV_per_atom": 27, "magnetic_order": "antiferromagnetic"}, "notes_on_the_results": {"notes": ["Of the 36.0 that the ions add to the mean permittivity, 18.1 comes from the vibration at 211 cm⁻¹ (kinetic energy 70% Ti and 30% O), 10.0 from that at 274 cm⁻¹ (77% Ti and 20% O) and 5.16 from that at 488 cm⁻¹ (69% O and 30% Mn). The polar vibrations' mean frequency, weighted by what each adds and taken over inverse squares, is 250 cm⁻¹.", "The lowest optical vibration's kinetic energy is 70% Ti and 30% O, and the highest one's 100% O.", "The structure's symmetry forbids piezoelectricity.", "For comparison, the crystal was relaxed again and calculated wholly in PBEsol, with a U of 3.9 eV on Mn. Its volume there is 0.4% smaller. Its gap on the k-mesh is then 1.40 eV. That gives a mean electronic permittivity of 10.03 and a static one of 45.9, with the lowest vibration at 217 cm⁻¹. That relaxation, and any run in PBEsol with phonons or Berry phases, count in this record's times, but not in its values."]}, "run_times": {"this_property": ["r²SCAN+U finite-difference Γ-point phonons with their ground state (18 atoms, 144 k-points, spin-polarised): 3.9 min on 16 vCPUs (Intel Xeon).", "r²SCAN+U single point with Berry-phase polarisation (18 atoms, 144 k-points, spin-polarised): 14 s on 4 vCPUs (AMD EPYC).", "r²SCAN+U single point with Berry-phase polarisation, 6 runs (18 atoms, 144 k-points, spin-polarised): 27 to 70 s each on 16 vCPUs (Intel Xeon), summing to 3.8 min.", "HSE06 single point (18 atoms, 32 k-points, spin-polarised): 29 s on 16 vCPUs (Intel Xeon).", "HSE06 DFPT permittivity and Born charges with their ground state (18 atoms, 32 k-points, further k-points of its own for the field's response, spin-polarised): 2.7 min on 16 vCPUs (AMD EPYC).", "PBEsol+U single point, 2 runs (18 atoms, spin-polarised): 9 s (75 k-points) and 15 s (320 k-points) on 4 vCPUs (AMD EPYC).", "PBEsol+U relaxation (18 atoms, 75 k-points, spin-polarised, 6 steps): 17 s on 4 vCPUs (AMD EPYC).", "PBEsol+U single point with band energies, 3 runs (18 atoms, 320 k-points, spin-polarised): from 13 s (bands at 47 k-points) to 14 s (bands at 69 k-points) on 16 vCPUs (AMD EPYC), summing to 40 s.", "PBEsol+U DFPT Γ-point phonons, permittivity and Born charges with their ground state (18 atoms, 196 k-points, further k-points of its own for the field's response, spin-polarised): 70 s on 16 vCPUs (AMD EPYC).", "Together these used 3.4 vCPU-hours."]}}